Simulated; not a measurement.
{"formula": "V2Ni3Rh4", "space_group": "C2/m", "property": "relaxed structure and formation energy", "method": {"name": "r²SCAN", "program": "dft", "known_error": "On magnetic metals in our tests, it missed measured formation enthalpies by 0.08 eV per atom and volumes by 2% on average. Its competing phases and elements may have used any of our builds. Put on one zero, their energies agreed within 0.13 meV per atom in nine of ten, but about one magnetic run in fifty ended in another state."}, "notes": ["A learned potential took the relaxation's first steps, and DFT finished it. No distortion of lower symmetry was looked for, except any that an order of spins or orbitals brings, so the crystal may be unstable against one.", "The hull is built from a list of measured and predicted phases of these elements, in the same method. Most of those were relaxed by a learned potential and then loosely by DFT, which in a few left the potential's cell as it was.", "In our tests the cohesive energies of 22 transition metals missed by 0.4 eV per atom on average, and a compound carries its elements' errors in proportion.", "The states at the Fermi level are averaged over about 0.1 eV.", "A label such as Ni1 counts that element's sites, in the structure's order.", "The formation energy is relative to bcc V, ferromagnetic fcc Ni and fcc Rh.", "Our list of phases has no other structure of this formula, so none was compared."], "caution": "Some of these results are doubtful; see the notes after them.", "values": {"formation_energy_eV_per_atom": -0.258, "energy_above_hull_meV_per_atom": 59, "cohesive_energy_eV_per_atom": 5.27, "band_gap_eV": 0.0, "states_at_fermi_level_per_eV_per_atom": 1.0, "unenhanced_sommerfeld_coefficient_mJ_per_K2_per_mol_of_atoms": 2.36, "density_g_per_cm3": 10.16, "volume_Å3_per_atom": 12.52, "magnetic_order": "ferrimagnetic", "kind_of_order_is_decided_in_this_method": true, "net_moment_μB_per_formula_unit": 1.37, "dimensions_of_bonding": 3, "is_polar": false, "nearest_neighbours_Å": {"Ni–Ni": 2.53, "Ni–Rh": 2.55, "V–Ni": 2.55, "V–Rh": 2.55}, "neighbours": {"V": "5 Ni (1 at 2.55, 2 at 2.65 and 2 at 2.71 Å) and 7 Rh at 2.55 to 2.62 Å [cuboctahedron]", "Ni1": "8 Rh (4 at 2.58, 2 at 2.60 and 2 at 2.61 Å) and 4 V at 2.65 Å [cuboctahedron]", "Ni2": "3 Ni (2 at 2.53 and 1 at 2.56 Å), 6 Rh at 2.55 to 2.65 Å and 3 V (1 at 2.55 and 2 at 2.71 Å) [cuboctahedron]", "Rh1": "6 Ni at 2.55 to 2.63 Å, 3 Rh (1 at 2.57 and 2 at 2.67 Å) and 3 V (2 at 2.58 and 1 at 2.62 Å) [cuboctahedron]", "Rh2": "4 V (2 at 2.55, 1 at 2.57 and 1 at 2.59 Å), 4 Ni (2 at 2.58, 1 at 2.61 and 1 at 2.65 Å) and 4 Rh (2 at 2.67 and 2 at 2.69 Å) [cuboctahedron]"}, "shortest_distances_of_other_pairs_Å": {"V–V": 3.75}, "lowest_mixture_of_other_formulas": [{"formula": "VRh3", "space_group": "P6_3/mmc", "share_of_atoms": 0.593, "formation_energy_eV_per_atom": -0.424, "structure_is_from": "the Materials Project"}, {"formula": "VNi3", "space_group": "I4/mmm", "share_of_atoms": 0.296, "formation_energy_eV_per_atom": -0.223, "structure_is_from": "the Materials Project"}, {"formula": "Ni", "share_of_atoms": 0.111}], "energy_above_that_mixture_meV_per_atom": 59}, "structure": {"cell": {"a": 8.03, "b": 3.747, "c": 7.765, "beta": 105.23}, "sites": [["V", "4i", 0.3304, 0, 0.7814], ["Ni", "2a", 0, 0, 0], ["Ni", "4i", 0.3348, 0, 0.4539], ["Rh", "4i", 0.0068, 0, 0.3363], ["Rh", "4i", 0.3357, 0, 0.1135]], "relaxed_in": "r²SCAN", "before_relaxation": {"source": "a calculated one from the Alexandria database", "space_group": "C2/m", "cell": {"a": 8.123, "b": 3.785, "c": 7.843, "beta": 105.64}, "sites": [["V", "4i", 0.3301, 0, 0.7805], ["Ni", "2a", 0, 0, 0], ["Ni", "4i", 0.335, 0, 0.4529], ["Rh", "4i", 0.0068, 0, 0.3358], ["Rh", "4i", 0.3362, 0, 0.113]]}}, "notes_on_the_results": {"notes": ["The VRh₃ in the mixture lies 9 meV per atom below a measured form, which is in space group Pm-3m (COD 1523066).", "DFT often gives a metal weak moments that the real one lacks, so this one's may not be real."]}, "run_times": {"relaxation_and_ground_state": ["The learned potential PET-OMat, first guess at the structure, which DFT may not use (9 atoms): 9 s on 4 vCPUs (AMD EPYC).", "r²SCAN single point (9 atoms, 72 k-points, spin-polarised): 62 s on 4 vCPUs (Intel Xeon).", "r²SCAN single point, 5 runs (9 atoms, 300 k-points, spin-polarised, light settings): 44 to 56 s each on 16 vCPUs (AMD EPYC), summing to 4.1 min.", "r²SCAN relaxation (9 atoms, 320 k-points, spin-polarised, 6 steps): 22 s on 16 vCPUs (AMD EPYC).", "r²SCAN single point (9 atoms, 300 k-points, light settings): 28 s on 4 vCPUs (Intel Xeon).", "r²SCAN single point, 61 runs (spin-polarised): from 6 s (9 atoms, 300 k-points, light settings) to 31 s (18 atoms, 150 k-points, light settings) on 16 vCPUs, summing to 13 min.", "r²SCAN single point with band energies (9 atoms, 768 k-points, bands at 546 k-points, spin-polarised): 31 s on 16 vCPUs (AMD EPYC).", "Together these used 4.8 vCPU-hours."]}}